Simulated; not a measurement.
{"formula": "SrMgSF2", "space_group": "P4mm", "property": "band gap under pressure", "method": {"name": "r²SCAN, from cells of slightly less and more volume with the shape and atoms relaxed, at 0 K", "program": "dft", "known_error": "In our tests of r²SCAN on nine mostly stiff crystals without moments, the gap's dE/d ln V was on average 1.0 eV from the measured one and its dE/dP 7 meV per GPa, though a soft crystal's error per GPa can be many times that."}, "notes": ["The remaining notes are on the crystal's structure and ground state.", "The gap in r²SCAN is typically 20 to 30% too narrow, by our tests."], "structure": {"cell": {"a": 3.948, "c": 5.602}, "sites": [["Sr", "1a", 0, 0, 0], ["Mg", "1b", 0.5, 0.5, 0.4005], ["S", "1b", 0.5, 0.5, 0.8298], ["F", "2c", 0.5, 0, 0.3096]], "relaxed_in": "r²SCAN", "starting_structure": "a calculated one from the Alexandria database"}, "values": {"gap_slope_with_pressure_meV_per_GPa": 97.1, "gap_slope_with_log_volume_eV": -5.7, "least_direct_gap_slope_with_log_volume_eV": -5.7, "hydrostatic_bulk_modulus_GPa": 58.7}, "ground_state": {"method": "r²SCAN", "program": "dft", "energy_above_hull_meV_per_atom": 78, "band_gap_eV": 3.96, "magnetic_order": "none"}, "notes_on_the_results": {"notes": ["With 2% less and more volume (steps of 0.02 in ln V), and the shape and atoms relaxed, the pressure changes by +1.18 and −1.17 GPa, which is a bulk modulus of 58.7 GPa. Each 1% of volume changes a by 0.06% and c by 0.87%.", "The r²SCAN gap changes by +112 meV when squeezed and by −116 meV when stretched, so dE/d ln V is −5.70 eV and dE/dP is 97.1 meV per GPa.", "The gap stays direct, so the least direct gap has nearly the same slope."]}, "run_times": {"this_property": ["r²SCAN relaxation in a fixed cell, 7 runs (5 atoms, 490 k-points): from 10 s (1 step) to 21 s (4 steps) on 4 vCPUs, summing to 1.8 min.", "r²SCAN single point with band energies, 3 runs (5 atoms, 96 k-points): from 4 s (bands at 45 k-points) to 4 s (bands at 43 k-points) on 4 vCPUs (AMD EPYC), summing to 12 s.", "Together these used 8.1 vCPU-minutes."]}}